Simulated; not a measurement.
{"formula": "Ru2CrGe", "space_group": "Fm-3m", "property": "surface energy and band edges", "of": {"face": "(1 1 0)", "termination": "Ru2CrGe, with Ru2CrGe at 2.11 Å beneath it as cut"}, "method": {"name": "r²SCAN on a slab", "program": "dft", "known_error": "Magnets with a gap are untested, and on ten faces of other crystals ionisation energies were on average 0.8 eV too low in r²SCAN and 0.4 eV off in HSE06, and up to 1.7 and 1.1 too low."}, "notes": ["The slab was started in the crystal's magnetic order, and no other was tried at the face.", "The band edges given are the crystal's own.", "The surface stress is rough: in our test on one face of a metal, it went from 0.8 to 1.9 N/m with the mesh and the thickness.", "The moments are sizes, for each element's outermost atoms, however deep those lie. Each is within a sphere whose radius is about 0.4 of its atom's shortest bond, so a change in that bond at the face changes the value by that alone.", "The cut breaks 15.9 Cr–Ge (2.98 Å), 15.9 Ru–Cr (2.58 Å) and 15.9 Ru–Ge (2.58 Å) bonds per nm², besides 15.9 Ru–Ru (2.98 Å) contacts, for the two new faces together.", "The slab's atoms weren't shaken in DFT, so any distortion that orders the orbitals at the face may have been missed. In our tests with a U on six faces whose ions have a choice of orbitals, shaking lowered two surface energies, by 12 and 23%.", "The slab is bare and stoichiometric. A learned potential (PET-OMat) chose its cut and starting positions, from which r²SCAN relaxed it, with its middle held. A reconstruction may have been missed.", "The remaining notes are on the crystal's structure and ground state.", "r²SCAN can choose the wrong magnetic order, or give one to a crystal that really has none."], "caution": "Some of these results are doubtful; see the notes after them.", "structure": {"cell": {"a": 5.964}, "sites": [["Ru", "8c", 0.25, 0.25, 0.25], ["Cr", "4a", 0, 0, 0], ["Ge", "4b", 0.5, 0.5, 0.5]], "relaxed_in": "r²SCAN", "starting_structure": "a calculated one from the Materials Project", "slab": {"atoms": 80, "thickness_A": 21.1, "surface_cell": {"a": 7.31, "b": 7.31, "gamma": 70.5}}}, "values": {"surface_energy_J_per_m2": 2.41, "ionisation_energy_eV": 4.08, "electron_affinity_eV": 3.95, "work_function_eV": 4.48, "gap_at_face_eV": 0.0, "tensile_surface_stress_averaged_over_directions_N_per_m": 2.8, "outer_atoms_move_out_from_slab_middle_A": {"Ru": -0.11, "Ge": 0.09, "Cr": 0.0}, "moment_within_spheres_of_topmost_atoms_μB": {"Cr": 2.67}, "their_moment_within_spheres_in_the_crystal_μB": {"Cr": 2.33}}, "ground_state": {"method": "r²SCAN", "program": "dft", "energy_above_hull_meV_per_atom": 0, "magnetic_order": "antiferromagnetic"}, "notes_on_the_results": {"notes": ["The slab has no gap. That may be because its faces have states of their own, but also because its d or f electrons have filled other orbitals than in the crystal, so all its values are doubtful.", "In the slab's middle the Fermi level lies 0.4 eV under the crystal's gap. In a thick crystal, charge would pass between the face and the inside and bend the bands, so the ionisation energy and the affinity may be too low by about as much.", "A calculation of the band edges in HSE06 failed.", "The remaining notes are on the crystal's structure and ground state.", "Calculated moments can open a gap as narrow as this crystal's in one that is really a metal, as r²SCAN's do in TaSe₂, though a real gap may also be wider."]}, "run_times": {"this_property": ["The learned potential PET-OMat, first guess at the structure, which DFT may not use (16 atoms): 9 s on 4 vCPUs (AMD EPYC).", "The learned potential PET-OMat, screening and relaxations of candidate slabs, 4 runs: from 24 s (at most 96 atoms, 1 face) to 2.3 min (at most 96 atoms, 6 faces) on 16 vCPUs, summing to 4.4 min.", "r²SCAN relaxation in a fixed cell, 14 runs (spin-polarised, cell with vacuum): from 84 s (48 atoms, 12 k-points, 6 steps) to 16 min (80 atoms, 25 k-points, 8 steps) on 16 vCPUs, summing to 55 min.", "r²SCAN relaxation in a fixed cell (48 atoms, 25 k-points, spin-polarised, cell with vacuum, 2 steps): 5 s on one H100 GPU.", "r²SCAN single point, 23 runs (spin-polarised): from 19 s (48 atoms, 9 k-points, cell with vacuum) to 18 min (80 atoms, 56 k-points, cell with vacuum) on 16 vCPUs, summing to 1.9 h.", "r²SCAN single point, 3 runs (16 atoms, spin-polarised): from 56 s (150 k-points) to 4.3 min (1,024 k-points) on 4 vCPUs, summing to 6.8 min.", "HSE06 single point with band energies (16 atoms, 32 k-points, bands at 3 k-points, spin-polarised): 58 s on 16 vCPUs (AMD EPYC).", "HSE06 single point (16 atoms, 32 k-points, spin-polarised): 94 s on 16 vCPUs (AMD EPYC).", "HSE06 single point with band energies, 2 runs (16 atoms, 32 k-points, bands at 4 k-points, spin-polarised): 62 to 65 s each on 16 vCPUs (AMD EPYC).", "r²SCAN single point with band energies, 2 runs (16 atoms, bands at 1 k-point, spin-polarised): 14 s (32 k-points) and 24 s (5×5×5 k-mesh) on 4 vCPUs (AMD EPYC).", "HSE06 single point, unfinished (48 atoms, 9 k-points, spin-polarised, cell with vacuum): 5.0 h on 16 vCPUs (AMD EPYC).", "HSE06 single point, 4 runs (spin-polarised, cell with vacuum): from 5.5 min (32 atoms, 16 k-points) to 17 min (48 atoms, 9 k-points) on 16 vCPUs, summing to 49 min.", "Together these used 141 vCPU-hours and 5 s of an H100.", "These runs were for 5 cuts of its faces together."]}}